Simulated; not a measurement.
{"formula": "Mg3Ag2Sn", "space_group": "P4/mmm", "property": "relaxed structure and formation energy", "method": {"name": "r²SCAN", "program": "dft", "known_error": "On alloys and other crystals with few anions or none in our tests, it missed measured formation enthalpies by 0.05 eV per atom and volumes by 1.5% on average. Its competing phases and elements may have used any of our builds. Put on one zero, their energies agreed within 0.13 meV per atom in nine of ten, but about one magnetic run in fifty ended in another state."}, "notes": ["A learned potential took the relaxation's first steps, and DFT finished it. No distortion of lower symmetry was looked for, except any that an order of spins or orbitals brings, so the crystal may be unstable against one.", "The values with spin–orbit coupling rest on a further run, with no atom moved. All the others leave it out.", "The hull is built from a list of measured and predicted phases of these elements, in the same method. Most of those were relaxed by a learned potential and then loosely by DFT, which in a few left the potential's cell as it was.", "In our tests the cohesive energies of 22 transition metals missed by 0.4 eV per atom on average, and a compound carries its elements' errors in proportion.", "The states at the Fermi level are averaged over about 0.1 eV.", "A label such as Mg1 counts that element's sites, in the structure's order.", "The formation energy is relative to hcp Mg, fcc Ag and grey Sn.", "Our list of phases has no other structure of this formula, so none was compared.", "r²SCAN puts grey tin, the reference for Sn, about 0.1 eV per atom too far below white tin, the metal (against the real difference in Mehl et al., arXiv:2010.07168). So a metal's formation energy can be about 0.1 eV too high for each Sn atom, as our fit to measured intermetallics also finds, with a wide scatter. That changes its energy above the hull only where elemental Sn is a competing phase."], "structure": {"cell": {"a": 3.283, "c": 11.079}, "sites": [["Mg", "1a", 0, 0, 0], ["Mg", "2g", 0, 0, 0.3012], ["Ag", "2h", 0.5, 0.5, 0.1479], ["Sn", "1d", 0.5, 0.5, 0.5]], "relaxed_in": "r²SCAN", "before_relaxation": {"source": "a calculated one from the Alexandria database", "space_group": "P4/mmm", "cell": {"a": 3.351, "c": 10.875}, "sites": [["Mg", "1a", 0, 0, 0], ["Mg", "2g", 0, 0, 0.3025], ["Ag", "2h", 0.5, 0.5, 0.1494], ["Sn", "1d", 0.5, 0.5, 0.5]]}}, "values": {"formation_energy_eV_per_atom": -0.154, "energy_above_hull_meV_per_atom": 55, "cohesive_energy_eV_per_atom": 2.51, "band_gap_eV": 0.0, "states_at_fermi_level_per_eV_per_atom": 0.31, "unenhanced_sommerfeld_coefficient_mJ_per_K2_per_mol_of_atoms": 0.74, "density_g_per_cm3": 5.67, "volume_Å3_per_atom": 19.9, "magnetic_order": "none", "formation_energy_with_spin_orbit_eV_per_atom": -0.154, "band_gap_with_spin_orbit_eV": 0.0, "states_at_fermi_level_with_spin_orbit_per_eV_per_atom": 0.31, "dimensions_of_bonding": 3, "is_polar": false, "nearest_neighbours_Å": {"Mg–Ag": 2.84, "Mg–Sn": 3.2}, "neighbours": {"Mg1": "8 Ag at 2.84 Å and 6 Mg (4 at 3.28 and 2 at 3.34 Å)", "Mg2": "4 Ag at 2.88 Å, 4 Sn at 3.20 Å and 5 Mg (4 at 3.28 and 1 at 3.34 Å)", "Ag": "8 Mg (4 at 2.84 and 4 at 2.88 Å) and 5 Ag at 3.28 Å", "Sn": "8 Mg at 3.20 Å and 4 Sn at 3.28 Å [cuboctahedron]"}, "shortest_distances_of_other_pairs_Å": {"Ag–Sn": 3.9}, "lowest_mixture_of_other_formulas": [{"formula": "MgAg", "space_group": "Pm-3m", "share_of_atoms": 0.5, "formation_energy_eV_per_atom": -0.211, "structure_is_from": "the Materials Project"}, {"formula": "Mg2Sn", "space_group": "Fm-3m", "share_of_atoms": 0.25, "formation_energy_eV_per_atom": -0.26, "structure_is_from": "the Materials Project"}, {"formula": "MgAgSn", "space_group": "F-43m", "share_of_atoms": 0.25, "formation_energy_eV_per_atom": -0.153, "structure_is_by_analogy": true}], "energy_above_that_mixture_meV_per_atom": 55}, "notes_on_the_results": {"notes": ["The relaxed crystal is itself among the listed phases, one from Alexandria.", "No lower state came from starting with parallel spins."]}, "run_times": {"relaxation_and_ground_state": ["The learned potential PET-MAD, first guess at the structure, which DFT may not use (6 atoms): 13 s on 4 vCPUs (AMD EPYC).", "r²SCAN single point, 5 runs (6 atoms): from 7 s (256 k-points, light settings) to 12 s (726 k-points) on 4 vCPUs (AMD EPYC), summing to 47 s.", "r²SCAN relaxation (6 atoms, 324 k-points, 5 steps): 13 s on 4 vCPUs (AMD EPYC).", "r²SCAN single point with band energies (6 atoms, 392 k-points, bands at 168 k-points): 13 s on 4 vCPUs (AMD EPYC).", "r²SCAN single point with density of states (6 atoms, 243 k-points, 1,944-point k-mesh for the density of states): 8 s on 4 vCPUs (AMD EPYC).", "r²SCAN+SOC single point with density of states (6 atoms, 243 k-points, 1,944-point k-mesh for the density of states): 12 s on 16 vCPUs (AMD EPYC).", "Together these used 9.5 vCPU-minutes."]}}